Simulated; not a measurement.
{"material": "amorphous Al₄₉Si₂₈B₂₃ oxynitride with 25% N", "family": "silicate glasses and oxynitrides", "design": {"base": "Al", "second": "B", "second_percent": 23, "third": "Si", "third_percent": 28, "fourth": null, "fourth_percent": 0, "nitrogen": 25}, "nominal_atomic_percent": {"Al": 19.94, "B": 9.36, "N": 14.83, "O": 44.48, "Si": 11.39}, "method": "One cell of this glass, which learned potentials quenched from the melt and DFT then relaxed. One cell's values scatter about the glass's. Springs kept the hot anions from pairing. So fast a quench leaves more disorder than a real glass has, and the composition may really crystallise or unmix. VASP then calculated the cells in r²SCAN+rVV10 at one k-point, without spin. A cell counts as relaxed if no force is over 0.15 eV/Å. A learned potential proposes how the ions follow a strain or a field, and directions in which it slides are pinned. That can leave one cell's modulus a fifth too high. The moduli are Voigt's averages, an upper bound. Neighbours are counted within 1.32 times the cation's usual distance to its three nearest anions, and their means are over the cations. The mean bond length averages each kind of bond's median. The formation energy is from the elements' crystals and molecules, whose runs had their own cutoff and k-meshes, with no correction. The electrons' responses are plain r²SCAN's. The spectrum is of independent electrons on a finer mesh, with the empty bands raised by HSE06's shift. Tauc's line is fitted where α is 30,000 to 200,000 per cm, and no gap is given where it ends well below the cells' lowest transitions. The index is at 633 nm, from ε∞ in a finite field, with that spectrum's dispersion.", "check_against_measurements": {"summary": "Against measurements on dense films and bulk glasses of oxides and oxynitrides, this method's mean error, and its root-mean-square error in a change, were: density 1% low and 5% (45 cases); Young's modulus 18% low and 21% (29 cases); index 1% high and 3% (34 cases); dielectric constant κ 3% low and 37% (76 cases); Tauc gap 13% low and 23% (31 cases, and 1 with no value). Over amorphous materials of all sorts, they were 1% high and 2% for 50 bond lengths, and 1% high and 13% for 53 coordination numbers. No formation energy or thermal conductivity was compared.", "properties": {"density": {"bar": "met", "least_change_taken_as_resolved": "12%"}, "Young's modulus": {"bar": "missed, with an error in a change of 21% (23% among films), against a bar of 11% and 64% for predicting no change", "least_change_taken_as_resolved": "26%"}, "refractive index": {"bar": "missed, with an error in a change of 4.1% among films, against a bar of 3.5% and 19% for predicting no change", "least_change_taken_as_resolved": "7%"}, "dielectric constant κ": {"bar": "missed, with an error in a change of 37% (45% among films), against a bar of 15% and 90% for predicting no change", "least_change_taken_as_resolved": "57%"}, "Tauc gap": {"bar": "missed, with an error in a change of 23%, against a bar of 9% and 39% for predicting no change", "least_change_taken_as_resolved": "26%"}, "mean bond length": {"bar": "missed, with an error in a change of 2.7% among films, against a bar of 2% and 22% for predicting no change", "least_change_taken_as_resolved": "4%"}, "mean coordination number": {"bar": "missed, with an error in a change of 13% (15% among films), against a bar of 10% and 69% for predicting no change", "least_change_taken_as_resolved": "17%"}}}, "caution": "Some of these results are doubtful; see the notes after them.", "atoms_in_the_cell": {"Al": 20, "B": 9, "N": 15, "O": 45, "Si": 12}, "density_g_per_cm3": 2.416, "youngs_modulus_gpa": 90.999, "mean_coordination": 3.829, "mean_bond_length_angstrom": 1.701, "formation_energy_ev_per_atom": -2.442, "bulk_modulus_gpa": 61.46, "shear_modulus_gpa": 36.306, "failures": [], "structure_from_the_learned_potential": {"cubic_cell_side_angstrom": 10.949, "positions_angstrom": {"Al": [[0.446, 6.745, 10.305], [8.962, 5.044, 8.488], [8.052, 6.952, 3.555], [8.83, 9.096, 4.74], [1.847, 1.198, 0.08], [4.573, 2.753, 0.006], [8.881, 4.31, 2.102], [3.714, 5.678, 10.613], [6.17, 6.977, 1.409], [1.934, 8.951, 1.163], [9.929, 8.552, 1.662], [2.807, 0.489, 2.609], [5.889, 0.001, 1.306], [7.172, 2.44, 5.154], [5.331, 5.34, 4.247], [10.825, 1.865, 2.282], [10.804, 5.03, 3.794], [10.196, 3.203, 10.515], [0.991, 9.088, 4.054], [10.318, 0.444, 5.575]], "B": [[6.011, 2.214, 7.642], [9.4, 4.336, 5.797], [3.888, 2.943, 3.435], [2.319, 6.336, 4.102], [9.759, 2.177, 7.954], [1.934, 4.213, 10.784], [2.154, 0.226, 5.345], [5.964, 4.471, 6.454], [9.728, 2.628, 4.107]], "N": [[5.865, 3.676, 7.633], [8.133, 7.555, 5.295], [3.641, 6.108, 4.586], [8.569, 5.087, 6.708], [9.937, 9.959, 0.519], [1.83, 5.61, 10.53], [9.361, 4.528, 0.417], [4.757, 3.857, 3.051], [6.713, 1.499, 6.629], [8.928, 3.077, 5.178], [10.283, 3.416, 3.017], [9.724, 3.253, 8.717], [9.851, 6.353, 9.416], [5.959, 5.913, 6.147], [9.745, 0.971, 7.325]], "O": [[10.649, 4.789, 5.485], [1.076, 3.092, 10.678], [2.43, 10.603, 1.014], [3.907, 10.283, 8.456], [2.058, 10.53, 4.027], [8.613, 0.595, 9.768], [3.611, 8.391, 6.635], [3.214, 1.91, 3.7], [4.605, 8.64, 4.259], [9.253, 5.738, 3.168], [6.431, 6.354, 3.144], [6.046, 3.827, 5.211], [10.086, 1.251, 3.91], [7.793, 10.074, 7.786], [2.006, 7.739, 4.643], [9.835, 1.724, 0.772], [1.393, 5.7, 3.414], [7.351, 5.393, 9.136], [7.278, 3.764, 2.197], [4.597, 5.573, 9.13], [4.72, 6.375, 0.827], [5.91, 8.744, 1.848], [0.832, 0.323, 9.937], [7.776, 6.82, 0.739], [10.53, 9.636, 4.985], [6.588, 1.74, 3.661], [4.516, 10.657, 2.541], [3.32, 0.028, 6.003], [3.228, 8.312, 2.085], [3.505, 1.437, 10.26], [10.29, 7.045, 0.836], [1.516, 1.608, 1.852], [8.148, 10.612, 5.304], [10.2, 9.603, 8.773], [5.869, 3.626, 10.342], [5.465, 1.474, 8.694], [5.365, 10.592, 10.641], [7.616, 0.239, 1.33], [1.078, 0.81, 5.819], [3.263, 3.894, 0.229], [1.114, 8.555, 10.51], [0.611, 8.789, 2.391], [8.804, 8.522, 3.016], [5.381, 1.868, 1.356], [5.681, 9.937, 6.431]], "Si": [[6.093, 2.795, 2.557], [7.039, 10.801, 6.528], [4.546, 9.001, 2.679], [5.919, 4.651, 9.096], [4.586, 0.381, 9.482], [3.669, 7.698, 5.181], [9.095, 10.75, 8.429], [7.564, 6.323, 6.222], [9.068, 6.141, 10.934], [8.898, 0.342, 0.405], [0.087, 9.865, 10.147], [4.147, 9.911, 6.895]]}}, "structure_relaxed_by_dft": {"cubic_cell_side_angstrom": 10.938, "positions_angstrom": {"Al": [[0.446, 6.744, 10.284], [8.955, 5.035, 8.466], [8.035, 6.952, 3.555], [8.822, 9.098, 4.73], [1.846, 1.192, 0.074], [4.576, 2.736, 0.012], [8.873, 4.313, 2.092], [3.703, 5.669, 10.625], [6.166, 6.978, 1.409], [1.932, 8.932, 1.167], [9.92, 8.539, 1.662], [2.801, 0.487, 2.608], [5.89, 10.919, 1.317], [7.171, 2.44, 5.159], [5.324, 5.315, 4.229], [10.817, 1.869, 2.276], [10.801, 5.05, 3.763], [10.187, 3.201, 10.491], [0.992, 9.079, 4.055], [10.309, 0.453, 5.563]], "B": [[6.001, 2.21, 7.647], [9.398, 4.358, 5.779], [3.874, 2.939, 3.442], [2.329, 6.323, 4.077], [9.754, 2.174, 7.932], [1.931, 4.203, 10.771], [2.148, 0.243, 5.334], [5.963, 4.476, 6.461], [9.721, 2.639, 4.098]], "N": [[5.858, 3.672, 7.638], [8.102, 7.566, 5.294], [3.643, 6.092, 4.573], [8.56, 5.106, 6.685], [9.93, 9.952, 0.522], [1.821, 5.598, 10.526], [9.348, 4.526, 0.406], [4.76, 3.839, 3.046], [6.704, 1.498, 6.634], [8.929, 3.083, 5.177], [10.281, 3.424, 3.012], [9.711, 3.256, 8.694], [9.844, 6.344, 9.391], [5.94, 5.917, 6.17], [9.733, 0.959, 7.315]], "O": [[10.642, 4.818, 5.455], [1.076, 3.077, 10.659], [2.418, 10.585, 1.016], [3.901, 10.264, 8.455], [2.054, 10.516, 4.018], [8.601, 0.592, 9.759], [3.61, 8.361, 6.639], [3.21, 1.899, 3.708], [4.608, 8.624, 4.261], [9.235, 5.74, 3.162], [6.42, 6.342, 3.14], [6.067, 3.843, 5.208], [10.073, 1.254, 3.89], [7.775, 10.052, 7.776], [2.004, 7.733, 4.639], [9.826, 1.729, 0.769], [1.403, 5.704, 3.368], [7.345, 5.394, 9.112], [7.285, 3.741, 2.208], [4.593, 5.567, 9.143], [4.71, 6.376, 0.842], [5.916, 8.745, 1.854], [0.831, 0.321, 9.917], [7.762, 6.815, 0.726], [10.521, 9.629, 4.988], [6.587, 1.724, 3.674], [4.506, 10.649, 2.546], [3.298, 0.011, 6.008], [3.227, 8.296, 2.089], [3.504, 1.424, 10.263], [10.28, 7.04, 0.822], [1.519, 1.61, 1.847], [8.133, 10.61, 5.295], [10.181, 9.582, 8.767], [5.88, 3.619, 10.35], [5.462, 1.469, 8.702], [5.366, 10.564, 10.642], [7.612, 0.247, 1.341], [1.074, 0.856, 5.785], [3.27, 3.887, 0.226], [1.111, 8.545, 10.502], [0.61, 8.769, 2.393], [8.794, 8.514, 3.013], [5.375, 1.854, 1.364], [5.665, 9.929, 6.416]], "Si": [[6.093, 2.778, 2.565], [7.024, 10.788, 6.522], [4.543, 8.992, 2.683], [5.914, 4.643, 9.098], [4.586, 0.367, 9.483], [3.666, 7.677, 5.179], [9.077, 10.733, 8.418], [7.54, 6.34, 6.229], [9.059, 6.138, 10.909], [8.891, 0.346, 0.408], [0.084, 9.855, 10.137], [4.136, 9.889, 6.895]]}}, "notes_on_the_results": {"known_limit": "Over the 6 cells of amorphous Al₄₉Si₂₈B₂₃ oxynitride with 25% N, 7 of the 57 B atoms have only two neighbours. The learned potential's fast quench often leaves such atoms, so boron's coordination here, and the properties that depend on it, needn't be a real glass's."}, "run_times": ["melt and quench on the learned potential PET-MAD-S 1.6 (with VASP's single points, to correct its pressure), 6 runs (98 to 103 atoms): 5,478 to 7,716 s each on 4 vCPUs (AMD EPYC).", "r²SCAN+rVV10 relaxation in VASP, 6 runs (98 to 103 atoms): 173 to 386 s each on 16 vCPUs (AMD EPYC, Intel Xeon).", "r²SCAN response to a field in VASP, 4 runs (98 to 103 atoms): 340 to 1,233 s each on 16 vCPUs (AMD EPYC, Intel Xeon).", "r²SCAN+rVV10 force constants in VASP, 4 runs (98 to 103 atoms): 364 to 541 s each on 16 vCPUs (AMD EPYC, Intel Xeon).", "r²SCAN+rVV10 elastic constants in VASP, 6 runs (98 to 103 atoms): 529 to 947 s each on 16 vCPUs (AMD EPYC, Intel Xeon).", "HSE06 levels in VASP, 4 runs (98 to 103 atoms): 75 to 105 s each on 16 vCPUs (AMD EPYC, Intel Xeon).", "r²SCAN optical spectrum in VASP, 4 runs (98 to 103 atoms): 328 to 623 s each on 16 vCPUs (AMD EPYC, Intel Xeon)."]}